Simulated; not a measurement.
{"formula": "Ca2RuN2", "space_group": "C2/m", "property": "Bader charges", "method": {"name": "r²SCAN, with Bader's analysis of the density", "program": "our DFT code", "known_error": "In our tests on over 100 crystals, our DFT code's and VASP's mean charges of an element differed by 0.01 e in the median, and by about 0.3 e at most, in perchlorates, where our DFT code's match a calculation with all the electrons."}, "notes": ["Sites are numbered by element in the order of the structure's list, and are given only where an element's atoms differ by 0.05 e or more.", "A Bader charge is not an oxidation state: in a salt it's usually smaller, and in an alloy it also counts how the atoms share the space.", "Our own script averages the atoms' charges, and gives any maximum of the density on a bond between two like atoms of a non-metal or metalloid to those atoms.", "Electrons between the atoms, as in an electride, count as an atom's unless the density has a maximum there.", "The remaining notes are on the crystal's structure and ground state.", "r²SCAN can give a metal moments that are too large, or that the real one lacks, and can choose the wrong order."], "caution": "The crystal's structure or ground state is in some doubt; see the notes after the results.", "structure": {"cell": {"a": 10.937, "b": 4.949, "c": 6.662, "beta": 118.84}, "sites": [["Ca", "4i", 0.0299, 0, 0.2677], ["Ca", "4i", 0.3211, 0, 0.8886], ["Ru", "4i", 0.3657, 0, 0.3752], ["N", "4i", 0.1833, 0, 0.1114], ["N", "4i", 0.4882, 0, 0.7175]], "relaxed_in": "r²SCAN", "starting_structure": "a calculated one from the Alexandria database"}, "values": {"mean_charges_e": {"Ca": 1.42, "Ru": 0.19, "N": -1.51}, "charges_of_unlike_sites_e": {"N1": -1.62, "N2": -1.41}, "mean_basin_volumes_Å3": {"Ca": 12.9, "Ru": 23.4, "N": 14.9}}, "ground_state": {"method": "r²SCAN", "program": "our DFT code", "energy_above_hull_meV_per_atom": 84, "magnetic_order": "antiferromagnetic"}, "notes_on_the_results": {"notes": ["The remaining notes are on the crystal's structure and ground state.", "The ground state leaves out spin–orbit coupling, which is strong on Ru, and can change or remove the moments, and with them the order and any gap."]}, "run_times": {"this_property": ["Our DFT code, r²SCAN single point with Bader charges (20 atoms, 280 k-points, spin-polarised): 63 s on 16 vCPUs (AMD EPYC)."]}}